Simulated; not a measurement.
{"formula": "LaMgMnSnO6", "space_group": "Pc", "property": "dielectric response", "method": {"name": "r²SCAN+U (U = 1.7 eV on Mn) finite displacements for the vibrations and the Born charges, by forces and Berry phases, and HSE06 perturbation theory for the electronic permittivity, at 0 K, in its magnetic order", "program": "dft", "known_error": "In our tests of this method on magnetic insulators in which HSE06 gave a value, most of them with a U, the electronic permittivity was typically 5% from the measured one (12 crystals, whose mean errors reached 10%), and the static one typically 7% (15, many measured at room temperature, whose mean errors reached 21%)."}, "notes": ["Perturbation theory here doesn't take r²SCAN with spin, so the electronic permittivity is HSE06's, on the same structure.", "The indices and the reflectance, at normal incidence, hold well below the gap and above the vibrations, and the polarisability is by Clausius and Mossotti's relation. A single permittivity is a mean over directions, and the single index and the reflectance follow from the mean electronic permittivity. The principal indices are listed lowest first, and the birefringence is their spread.", "Tensors have x along a and y in the plane of a and b, and a Born tensor is that of the atom at its site's listed position, with a row for each direction of the field. An element's sites are numbered in the structure's order.", "The listed frequencies are harmonic, at Γ and transverse, with each degenerate set given once. Stability away from Γ wasn't calculated.", "The static permittivity is for a cell that keeps its shape, so it leaves out any part from a piezoelectric strain.", "The values leave out spin–orbit coupling.", "The remaining notes are on the crystal's structure and ground state.", "In our tests on oxides, the gap in r²SCAN with a U missed measured ones by 0.5 eV on average, and was about as often too wide as too narrow.", "r²SCAN+U can choose the wrong magnetic order, or give one to a crystal that really has none."], "values": {"static_permittivity": 18.2, "electronic_permittivity": 4.35, "ionic_permittivity": 13.9, "refractive_index": 2.09, "principal_refractive_indices": [2.009, 2.12, 2.126], "birefringence": 0.117, "reflectance_below_the_gap": 0.124, "electronic_polarisability_Å3_per_formula_unit": 15.1, "static_permittivity_tensor": [[15.7, 0, -0.5], [0, 18.8, 0], [-0.5, 0, 20.2]], "electronic_permittivity_tensor": [[4.45, 0, -0.17], [0, 4.49, 0], [-0.17, 0, 4.1]], "born_charges_e": [{"site": "Mg", "mean": 2.23, "tensor": [[2.22, 0.05, -0.12], [0.06, 2.29, -0.01], [-0.07, 0.08, 2.19]]}, {"site": "La", "mean": 4.2, "tensor": [[4.51, 0.12, -0.22], [0.33, 4.18, -0.05], [-0.13, 0.08, 3.9]]}, {"site": "Mn", "mean": 3.29, "tensor": [[3.32, 0.24, -0.66], [-0.04, 3.66, 0.04], [-0.24, 0.08, 2.88]]}, {"site": "Sn", "mean": 4.39, "tensor": [[4.62, 0.23, 0.59], [-0.24, 4.66, -0.09], [-0.22, -0.1, 3.9]]}, {"site": "O1", "mean": -2.4, "tensor": [[-2.32, 0.79, -0.12], [0.73, -2.94, -0.47], [-0.15, -0.49, -1.94]]}, {"site": "O2", "mean": -2.36, "tensor": [[-2.4, 0.7, 0.35], [0.78, -2.69, 0.05], [0.33, 0.06, -1.99]]}, {"site": "O3", "mean": -2.44, "tensor": [[-2.58, 0.61, 0.34], [0.71, -2.74, 0.22], [0.34, 0.34, -2.01]]}, {"site": "O4", "mean": -2.22, "tensor": [[-1.93, 0.17, -0.07], [0.29, -2.32, 0.06], [0.07, 0.12, -2.42]]}, {"site": "O5", "mean": -2.43, "tensor": [[-2.96, 0.26, 0.1], [0.32, -1.72, -0.04], [0.19, 0.04, -2.6]]}, {"site": "O6", "mean": -2.25, "tensor": [[-2.47, 0.66, -0.19], [0.64, -2.37, -0.23], [-0.13, -0.18, -1.92]]}], "infrared_active_frequencies_cm-1": [93, 101, 111, 117, 138, 140, 151, 156, 158, 171, 171, 180, 187, 190, 197, 210, 217, 231, 232, 248, 262, 265, 269, 274, 285, 294, 295, 310, 314, 327, 342, 345, 356, 359, 363, 385, 396, 402, 411, 424, 439, 444, 460, 477, 487, 489, 502, 521, 553, 559, 571, 575, 599, 622, 631, 707, 712], "permittivity_that_each_adds": [0.02, 0.05, 0.73, 0.09, 0.19, 0.52, 0.1, 0.46, 0.52, 0.31, 0.16, 1.03, 0.03, 1.25, 0.12, 0.0, 0.0, 0.02, 0.12, 0.85, 0.15, 1.12, 0.02, 0.76, 0.34, 0.89, 0.28, 0.02, 0.76, 0.07, 0.06, 0.11, 0.05, 0.06, 0.01, 0.02, 0.44, 0.06, 0.33, 0.75, 0.0, 0.04, 0.02, 0.01, 0.02, 0.02, 0.06, 0.02, 0.16, 0.04, 0.06, 0.31, 0.0, 0.03, 0.16, 0.01, 0.04], "other_optical_frequencies_cm-1": [], "highest_polar_longitudinal_frequency_cm-1": 756}, "structure": {"cell": {"a": 5.31, "b": 5.493, "c": 9.609, "beta": 121.31}, "sites": [["Mg", "2a", 0, 0.1896, 0], ["La", "2a", 0.4451, 0.289, 0.4916], ["Mn", "2a", 0.2043, 0.2499, 0.7429], ["Sn", "2a", 0.7152, 0.2496, 0.2429], ["O", "2a", 0.0621, 0.0136, 0.308], ["O", "2a", 0.3404, 0.458, 0.1854], ["O", "2a", 0.4063, 0.0249, 0.6757], ["O", "2a", 0.6342, 0.2848, 1.0127], ["O", "2a", 0.8585, 0.1894, 0.4822], ["O", "2a", 0.9869, 0.4414, 0.8184]], "relaxed_in": "r²SCAN+U (U = 1.7 eV on Mn)", "starting_structure": "a guess, made by putting other elements into a known structure and scaling its cell"}, "ground_state": {"method": "r²SCAN+U", "program": "dft", "energy_above_hull_meV_per_atom": 127, "magnetic_order": "antiferromagnetic"}, "notes_on_the_results": {"notes": ["Of the 13.9 that the ions add to the mean permittivity, 1.25 comes from the vibration at 190 cm⁻¹ (kinetic energy 41% O, 22% Mg, 18% Sn and 15% Mn) and 1.12 from that at 265 cm⁻¹ (65% O and 23% Sn). The lowest vibration that adds 0.1 or more is at 111 cm⁻¹ (44% O, 31% Sn and 15% Mn), and adds 0.73. The polar vibrations' mean frequency, weighted by what each adds and taken over inverse squares, is 208 cm⁻¹.", "The lowest optical vibration's kinetic energy is 74% La, 14% Sn and 11% O, and the highest one's 98% O.", "For comparison, the crystal was relaxed again and calculated wholly in PBEsol, with a U of 3.9 eV on Mn. Its volume there is 0.3% smaller. Its gap on the k-mesh is then 1.58 eV. That gives a mean electronic permittivity of 5.19 and a static one of 19.1, with the lowest vibration at 92 cm⁻¹. That relaxation, and any run in PBEsol with phonons or Berry phases, count in this record's times, but not in its values."]}, "run_times": {"this_property": ["r²SCAN+U finite-difference Γ-point phonons with their ground state (20 atoms, 75 k-points, spin-polarised): 43 min on 16 vCPUs (Intel Xeon).", "r²SCAN+U single point with Berry-phase polarisation, 61 runs (20 atoms, 144 k-points, spin-polarised): 21 to 97 s each on 16 vCPUs, summing to 49 min.", "HSE06 single point (20 atoms, 24 k-points, spin-polarised): 6.3 min on 16 vCPUs (Intel Xeon).", "HSE06 DFPT permittivity and Born charges with their ground state (20 atoms, 24 k-points, further k-points of its own for the field's response, spin-polarised): 3.4 min on 32 vCPUs (AMD EPYC).", "PBEsol+U single point, 4 runs (20 atoms, spin-polarised): from 10 s (24 k-points, light settings) to 34 s (36 k-points) on 4 vCPUs, summing to 89 s.", "PBEsol+U single point (20 atoms, 168 k-points, spin-polarised): 27 s on 16 vCPUs (AMD EPYC).", "PBEsol+U search for the lowest filling of the orbitals, 2 runs (20 atoms, 12 k-points, spin-polarised, light settings): 9 to 22 s each on 4 vCPUs.", "PBEsol+U relaxation (20 atoms, 36 k-points, spin-polarised, 6 steps): 13 s on 16 vCPUs (AMD EPYC).", "PBEsol+U single point with band energies, 3 runs (20 atoms, 168 k-points, spin-polarised): from 39 s (bands at 155 k-points) to 62 s (bands at 15 k-points) on 16 vCPUs, summing to 2.4 min.", "PBEsol+U DFPT Γ-point phonons, permittivity and Born charges with their ground state (20 atoms, 75 k-points, further k-points of its own for the field's response, spin-polarised): 5.6 min on 16 vCPUs (Intel Xeon).", "Together these used 30 vCPU-hours."]}}